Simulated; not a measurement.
{"formula": "Sb2S3", "space_group": "P-1", "property": "large polarons", "method": {"name": "r²SCAN+rVV10, by Fröhlich's model and Feynman's solution of it, from the band masses, the Born charges and the vibrations at Γ, with the response to a field in r²SCAN", "program": "dft", "known_error": "In our tests on six simple semiconductors and halides, the electrons' coupling lay within 20% of the value that follows from measurements in five (listed by Devreese, arXiv:cond-mat/0004497) and was half of it in CuCl (whose measured phonon we took from memory), and holes, edges of d or f bands and compounds of Pb, Bi or Po weren't tested."}, "notes": ["Spin–orbit coupling is left out. Where an edge is made of the levels of Sb, other than s levels, it can change that carrier's mass severalfold, and the other values change with the mass.", "Masses are in electron masses, at the polar phonons' energy from each band edge, and α is the Fröhlich coupling. The model leaves out short-range forces, which can trap a carrier whatever its α.", "Here k is in the reciprocal vectors of the cell that is given.", "The remaining notes are on the crystal's structure and ground state.", "The gap in r²SCAN+rVV10 is typically 20 to 30% too narrow, by our tests."], "caution": "The crystal's structure or ground state is in some doubt; see the notes after the results.", "values": {"electron_frohlich_coupling": 0.901, "electron_polaron_binding_meV": 28, "electron_polaron_mass_m_e": 0.64, "hole_frohlich_coupling": 1.18, "hole_polaron_binding_meV": 36, "hole_polaron_mass_m_e": 1.4, "mean_longitudinal_polar_phonon_meV": 30}, "structure": {"cell": {"a": 6.211, "b": 8.804, "c": 10.501, "alpha": 100.19, "beta": 97.85, "gamma": 89.09}, "sites": [["Sb", "2i", 0.0624, 0.1378, 0.1507], ["Sb", "2i", 0.1632, 0.8184, 0.3454], ["Sb", "2i", 0.42, 0.6965, 0.6632], ["Sb", "2i", 0.3882, 0.3664, 0.8343], ["S", "2i", 0.0593, 0.0904, 0.3766], ["S", "2i", 0.0383, 0.27, 0.8752], ["S", "2i", 0.2321, 0.394, 0.2366], ["S", "2i", 0.2777, 0.4308, 0.6141], ["S", "2i", 0.3106, 0.7678, 0.8841], ["S", "2i", 0.4879, 0.892, 0.2608]], "relaxed_in": "r²SCAN+rVV10", "starting_structure": "a guess, made by putting other elements into another crystal's structure, and relaxing or resizing it with learned potentials"}, "ground_state": {"method": "r²SCAN+rVV10", "program": "dft", "energy_above_hull_meV_per_atom": 39, "magnetic_order": "none"}, "notes_on_the_results": {"notes": ["ε∞ is 6.87 and ε₀ is 10.6, and 1/ε∞ − 1/ε₀, as a mean over directions, is 0.0498. The longitudinal polar modes that screen most lie between 13 and 42 meV. One mean stands for them only roughly.", "Electrons, at the zone-boundary point k = (0.5, −0.5, 0): the conductivity mass is 0.52, and α uses ⟨√m⟩² = 0.65. Summed over the polar modes, α is 0.90, and with a mean phonon of 30 meV the length √(ħ/2mω) is 13.9 Å. The polaron is bound by 27.7 meV, and its mass is 0.64. With the band's anisotropy, the coupling is taken to add to the polaron's mass as α = 1.10 would in a round band. By direction and band, the masses run from about 0.25 to 2.4 or more, so one mass stands for them only roughly.", "Holes, at a point near k = (0.15, 0.01, −0.19): the conductivity mass is 1.1, and α uses ⟨√m⟩² = 1.1. Summed over the polar modes, α is 1.18, and with a mean phonon of 30 meV the length √(ħ/2mω) is 10.5 Å. The polaron is bound by 36.0 meV, and its mass is 1.4.", "The remaining notes are on the crystal's structure and ground state.", "The crystal lies 39 meV per atom above another structure of this formula, one from the Materials Project in space group Pnma, whose strongest bonds, judged by their lengths, form chains."]}, "run_times": {"this_property": ["r²SCAN+rVV10 finite-difference Γ-point phonons with their ground state (20 atoms, 36 k-points): 7.7 min on 16 vCPUs (AMD EPYC).", "r²SCAN DFPT permittivity and Born charges with their ground state (20 atoms, 36 k-points, further k-points of its own for the field's response): 57 s on 16 vCPUs (AMD EPYC).", "r²SCAN+rVV10 single point with band energies, 2 runs (20 atoms, 24 k-points): 33 s (bands at 189 k-points) and 52 s (bands at 392 k-points) on 16 vCPUs (AMD EPYC).", "Together these used 2.7 vCPU-hours."]}}